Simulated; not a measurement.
{"formula": "NbRuRhAu", "space_group": "Pmmm", "property": "Mössbauer parameters", "of": {"nucleus": "197Au"}, "method": {"name": "r²SCAN", "program": "dft", "known_error": "Those of linear gold(I) were 11 to 38% too small, and those of square-planar gold(III) up to 1.9 mm/s off, most of all where the measured one is near zero. These runs use the DFT code's usual PAW data, as the ground state did."}, "notes": ["The hyperfine field rests on the calculated magnetic order, leaves out its orbital and dipolar parts, which can be as large, and isn't given as a value. It has hardly been tested at this nucleus, and may be several times off.", "Spin–orbit coupling is left out, which can move the gradients at and beside Au. In our tests it moved some heavy elements' by next to nothing, and Bi's in Bi₂Se₃ by over half.", "The gradients are those of the magnetic state, whose order, uneven filling of the orbitals or slight distortion can give a site a gradient or an asymmetry that the structure's symmetry forbids.", "The line was fitted to shifts from −1.47 to +2.45 mm/s, so one outside that range may be further off."], "caution": "The crystal's structure or ground state is in some doubt; see the notes after the results.", "structure": {"cell": {"a": 3.74, "b": 3.992, "c": 4.083}, "sites": [["Nb", "1a", 0, 0, 0], ["Ru", "1f", 0.5, 0.5, 0], ["Rh", "1d", 0.5, 0, 0.5], ["Au", "1g", 0, 0.5, 0.5]], "relaxed_in": "r²SCAN", "starting_structure": "a calculated one from the Alexandria database"}, "values": {"sites": {"Au": {"isomer_shift_mm_per_s": null, "quadrupole_splitting_mm_per_s": 0.36, "Vzz_1e21_V_per_m2": 3.2, "asymmetry": 0.66, "Vzz_axis": "along b", "contact_hyperfine_field_T": null}}}, "ground_state": {"method": "r²SCAN", "program": "dft", "energy_above_hull_meV_per_atom": 67, "magnetic_order": "ferromagnetic"}, "notes_on_the_results": {"notes": ["The parameters are for atoms at rest. Velocities are for the γ ray of 77.3 keV. The splitting has the sign of eQVzz, for the ground level's tabulated quadrupole moment Q of +547 mb (Stone, IAEA, INDC(NDS)-0833, 2021).", "At Au the isomer shift comes out as +3.71 mm/s.", "At Au the calculation gives a contact hyperfine field of −18.7 T, counted as positive along the crystal's net spin moment.", "By Löwdin's projections in the DFT code, Au's d orbitals hold 9.46 electrons, and dxy + dx²−y² − (dxz + dyz)/2 − dz² is 0.00, with z along the axis of Vzz. These counts move charge from anions to cations, so they compare only between sites with like neighbours, and to about 0.03 electron. A positive imbalance makes Vzz more positive, but uneven p orbitals, which aren't counted, often outweigh it.", "The isomer shift is against a source in Pt, from the density at the nucleus by a straight line that is fitted to the measured shifts of 12 sites. It misses those by nearly a fifth of their range, so the shift isn't given as a value.", "The remaining notes are on the crystal's structure and ground state.", "DFT often gives a metal weak moments that the real one lacks, so this one's may not be real.", "Spin–orbit coupling takes the ground state's largest spin moment from 0.23 to 0.16 μB."]}, "run_times": {"this_property": ["r²SCAN single point with electric field gradients (4 atoms, 15,960 k-points, spin-polarised): 1.9 min on 16 vCPUs (Intel Xeon).", "r²SCAN single point with electric field gradients on a coarser k-mesh as a check (4 atoms, 6,300 k-points, spin-polarised): 78 s on 16 vCPUs (Intel Xeon).", "r²SCAN single point (4 atoms, 3,432 k-points, spin-polarised): 27 s on 16 vCPUs (AMD EPYC).", "Together these used 58 vCPU-minutes."]}}